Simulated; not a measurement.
{"formula": "Mg5MnAg6", "space_group": "Immm", "property": "electric field gradients and quadrupole couplings", "method": {"name": "r²SCAN", "program": "dft", "known_error": "In our tests on 74 crystals, none a known magnet or with a U, 83 quadrupole couplings lay typically 10% from the measured ones, but small ones can be far off, and in four salts with nearly degenerate d orbitals Fe's Mössbauer splittings were mostly 1.6 to 3 times too large."}, "notes": ["The gradients are those of the magnetic state, whose order, uneven filling of the orbitals or slight distortion can give a site a gradient or an asymmetry that the structure's symmetry forbids.", "The remaining notes are on the crystal's structure and ground state.", "r²SCAN can give a metal moments that are too large, or that the real one lacks, and can choose the wrong order."], "caution": "Some of these results are doubtful; see the notes after them.", "structure": {"cell": {"a": 4.65, "b": 6.563, "c": 13.988}, "sites": [["Mg", "2a", 0, 0, 0], ["Mg", "4i", 0, 0, 0.3332], ["Mg", "4j", 0.5, 0, 0.1664], ["Mn", "2d", 0.5, 0, 0.5], ["Ag", "4h", 0, 0.2441, 0.5], ["Ag", "8l", 0, 0.2529, 0.1648]], "relaxed_in": "r²SCAN", "starting_structure": "a calculated one from the Alexandria database"}, "values": {"sites": null}, "ground_state": {"method": "r²SCAN", "program": "dft", "energy_above_hull_meV_per_atom": 22, "magnetic_order": "antiferromagnetic"}, "notes_on_the_results": {"notes": ["The gradients are for atoms at rest. Vzz is the tensor's principal value of largest size, in 10²¹ V/m², and η its asymmetry. C_Q is the size of eQVzz/h, for ⁵⁵Mn, which has spin 5/2 and Q = +330 mb (Stone, IAEA, INDC(NDS)-0833, 2021). A site's number counts its element's sites in the structure's order. None is given as a value, since a gradient at Mn didn't settle.", "The gradient at Mn didn't settle, since its Vzz of about −0.09 changes by 0.12 on a coarser mesh of k-points.", "Vzz at other sites: Mg1 −0.27, Mg2 +0.10, Mg3 −0.04, Ag1 +1.33, Ag2 −1.34. Vzz at Ag is unsure, since it changes much with the k-points.", "At another element's site that isn't called unsure, a coarser mesh of k-points may change the gradient by up to a quarter, or by 0.04 × 10²¹ V/m² where it is small."]}, "run_times": {"this_property": ["r²SCAN single point with electric field gradients, 2 runs (24 atoms, spin-polarised): 96 s (420 k-points) and 1.8 min (216 k-points) on 16 vCPUs."]}}